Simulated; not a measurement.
{"formula": "Ho2OSeF2", "space_group": "P6_3/m", "property": "shifts of the vibrations at Γ with pressure", "method": {"name": "harmonic modes at Γ, from force constants by perturbation theory in r²SCAN, in cells with 2% less and more volume, with the shape and atoms relaxed", "program": "Our DFT code, with our own scripts for the modes and their slopes", "known_error": "In our tests on 14 insulators without moments, half of 62 measured slopes, all under 10 cm⁻¹ per GPa, were met within 0.4, and nine in ten within 1.1."}, "notes": ["A Grüneisen parameter is −d ln ν/d ln V, and a slope is that times the frequency over the bulk modulus, both at zero pressure and 0 K.", "In our tests, two codes' Grüneisen parameters differed by up to 0.15 for lines above 170 cm⁻¹, and mostly by up to 0.4 for those from 90 to 150, and none under 90 was compared. For a line near 90 cm⁻¹ that pressure softens fast, they were −5.9 and −4.4.", "Polar modes are taken at their transverse frequencies.", "Our tests of these vibrations against measurement had no crystal with a partly filled 4f shell in the core.", "The remaining notes are on the crystal's structure and ground state.", "Ho is calculated as trivalent, with its 4f electrons held in the core, so their moment and levels are left out. Its PAW file is pslibrary's, regenerated with an added f projector that was set by agreement with VASP.", "The gap in r²SCAN is usually too narrow, but the 4f levels that are left out, above all Pr's and Tb's, can really lie inside a wide gap, and make the real one narrower still."], "values": {"highest_mode_slope_cm-1_per_GPa": 3.9, "highest_mode_gruneisen_parameter": 0.71, "least_gruneisen_parameter_of_modes_from_50_cm-1": 0.6, "modes": [{"frequency_cm-1": 58, "symmetry": "Bu", "allowed_in": "neither Raman nor infrared", "gruneisen_parameter": 0.6, "slope_cm-1_per_GPa": 0.4, "kinetic_energy_and_motion": "Ho 86%"}, {"frequency_cm-1": 62, "symmetry": "E2u", "allowed_in": "neither Raman nor infrared", "gruneisen_parameter": 2.8, "slope_cm-1_per_GPa": 1.7, "kinetic_energy_and_motion": "Ho 80%"}, {"frequency_cm-1": 71, "symmetry": "E1g", "allowed_in": "Raman", "gruneisen_parameter": 1.5, "slope_cm-1_per_GPa": 1.1, "kinetic_energy_and_motion": "Ho 79%"}, {"frequency_cm-1": 72, "symmetry": "E2g", "allowed_in": "Raman", "gruneisen_parameter": 1.2, "slope_cm-1_per_GPa": 0.9, "kinetic_energy_and_motion": "Ho 72%, Se 19%"}, {"frequency_cm-1": 74, "symmetry": "Ag", "allowed_in": "Raman", "gruneisen_parameter": 1.6, "slope_cm-1_per_GPa": 1.2, "kinetic_energy_and_motion": "Ho 89%"}, {"frequency_cm-1": 75, "symmetry": "E1u", "allowed_in": "infrared", "gruneisen_parameter": 1.4, "slope_cm-1_per_GPa": 1.1, "kinetic_energy_and_motion": "Ho 83%"}, {"frequency_cm-1": 89, "symmetry": "Au", "allowed_in": "infrared", "gruneisen_parameter": 1.0, "slope_cm-1_per_GPa": 0.9, "kinetic_energy_and_motion": "Ho 89%"}, {"frequency_cm-1": 89, "symmetry": "Bu", "allowed_in": "neither Raman nor infrared", "gruneisen_parameter": 1.8, "slope_cm-1_per_GPa": 1.6, "kinetic_energy_and_motion": "Ho 94%"}, {"frequency_cm-1": 101, "symmetry": "Bg", "allowed_in": "neither Raman nor infrared", "gruneisen_parameter": 1.1, "slope_cm-1_per_GPa": 1.1, "kinetic_energy_and_motion": "Ho 83%, Se 16%"}, {"frequency_cm-1": 102, "symmetry": "Bg", "allowed_in": "neither Raman nor infrared", "gruneisen_parameter": 1.5, "slope_cm-1_per_GPa": 1.5, "kinetic_energy_and_motion": "Ho 77%, Se 22%"}, {"frequency_cm-1": 103, "symmetry": "E2u", "allowed_in": "neither Raman nor infrared", "gruneisen_parameter": 1.6, "slope_cm-1_per_GPa": 1.6, "kinetic_energy_and_motion": "Ho 96%"}, {"frequency_cm-1": 107, "symmetry": "E2g", "allowed_in": "Raman", "gruneisen_parameter": 1.2, "slope_cm-1_per_GPa": 1.3, "kinetic_energy_and_motion": "Ho 84%"}, {"frequency_cm-1": 108, "symmetry": "Ag", "allowed_in": "Raman", "gruneisen_parameter": 1.9, "slope_cm-1_per_GPa": 2.0, "kinetic_energy_and_motion": "Ho 70%, F 16%"}, {"frequency_cm-1": 109, "symmetry": "E1g", "allowed_in": "Raman", "gruneisen_parameter": 1.5, "slope_cm-1_per_GPa": 1.6, "kinetic_energy_and_motion": "Ho 73%, Se 26%"}, {"frequency_cm-1": 118, "symmetry": "Ag", "allowed_in": "Raman", "gruneisen_parameter": 1.1, "slope_cm-1_per_GPa": 1.2, "kinetic_energy_and_motion": "Ho 85%"}, {"frequency_cm-1": 119, "symmetry": "E1u", "allowed_in": "infrared", "gruneisen_parameter": 1.9, "slope_cm-1_per_GPa": 2.2, "kinetic_energy_and_motion": "Ho 76%, Se 19%"}, {"frequency_cm-1": 122, "symmetry": "E2u", "allowed_in": "neither Raman nor infrared", "gruneisen_parameter": 3.1, "slope_cm-1_per_GPa": 3.7, "kinetic_energy_and_motion": "Se 83%, Ho 16%"}, {"frequency_cm-1": 124, "symmetry": "Bu", "allowed_in": "neither Raman nor infrared", "gruneisen_parameter": 2.2, "slope_cm-1_per_GPa": 2.7, "kinetic_energy_and_motion": "Ho 74%, Se 22%"}, {"frequency_cm-1": 128, "symmetry": "E1g", "allowed_in": "Raman", "gruneisen_parameter": 2.6, "slope_cm-1_per_GPa": 3.3, "kinetic_energy_and_motion": "Se 62%, Ho 38%"}, {"frequency_cm-1": 133, "symmetry": "E2g", "allowed_in": "Raman", "gruneisen_parameter": 1.6, "slope_cm-1_per_GPa": 2.0, "kinetic_energy_and_motion": "Se 64%, Ho 35%"}, {"frequency_cm-1": 133, "symmetry": "Au", "allowed_in": "infrared", "gruneisen_parameter": 3.1, "slope_cm-1_per_GPa": 4.1, "kinetic_energy_and_motion": "Se 77%, Ho 23%"}, {"frequency_cm-1": 135, "symmetry": "Bg", "allowed_in": "neither Raman nor infrared", "gruneisen_parameter": 2.9, "slope_cm-1_per_GPa": 3.8, "kinetic_energy_and_motion": "Se 62%, Ho 37%"}, {"frequency_cm-1": 138, "symmetry": "E1u", "allowed_in": "infrared", "gruneisen_parameter": 1.6, "slope_cm-1_per_GPa": 2.2, "kinetic_energy_and_motion": "Se 65%, Ho 29%"}, {"frequency_cm-1": 149, "symmetry": "E2g", "allowed_in": "Raman", "gruneisen_parameter": 1.6, "slope_cm-1_per_GPa": 2.4, "kinetic_energy_and_motion": "Ho 60%, Se 34%"}, {"frequency_cm-1": 159, "symmetry": "E1u", "allowed_in": "infrared", "gruneisen_parameter": 1.4, "slope_cm-1_per_GPa": 2.3, "kinetic_energy_and_motion": "Ho 81%"}, {"frequency_cm-1": 163, "symmetry": "Bu", "allowed_in": "neither Raman nor infrared", "gruneisen_parameter": 1.7, "slope_cm-1_per_GPa": 2.7, "kinetic_energy_and_motion": "Se 78%, Ho 15%"}, {"frequency_cm-1": 164, "symmetry": "Ag", "allowed_in": "Raman", "gruneisen_parameter": 1.9, "slope_cm-1_per_GPa": 3.1, "kinetic_energy_and_motion": "Se 82%, Ho 15%"}, {"frequency_cm-1": 166, "symmetry": "E1u", "allowed_in": "infrared", "gruneisen_parameter": 2.1, "slope_cm-1_per_GPa": 3.5, "kinetic_energy_and_motion": "Se 73%, Ho 24%"}, {"frequency_cm-1": 169, "symmetry": "Ag", "allowed_in": "Raman", "gruneisen_parameter": 1.7, "slope_cm-1_per_GPa": 2.8, "kinetic_energy_and_motion": "Se 69%, Ho 25%"}, {"frequency_cm-1": 175, "symmetry": "Bu", "allowed_in": "neither Raman nor infrared", "gruneisen_parameter": 1.44, "slope_cm-1_per_GPa": 2.5, "kinetic_energy_and_motion": "Se 78%, Ho 21%"}, {"frequency_cm-1": 178, "symmetry": "E2g", "allowed_in": "Raman", "gruneisen_parameter": 1.83, "slope_cm-1_per_GPa": 3.2, "kinetic_energy_and_motion": "Ho 72%, Se 22%"}, {"frequency_cm-1": 179, "symmetry": "Bu", "allowed_in": "neither Raman nor infrared", "gruneisen_parameter": 2.31, "slope_cm-1_per_GPa": 4.1, "kinetic_energy_and_motion": "Ho 84%"}, {"frequency_cm-1": 179, "symmetry": "Ag", "allowed_in": "Raman", "gruneisen_parameter": 0.79, "slope_cm-1_per_GPa": 1.4, "kinetic_energy_and_motion": "Ho 87%"}, {"frequency_cm-1": 192, "symmetry": "E2g", "allowed_in": "Raman", "gruneisen_parameter": 1.66, "slope_cm-1_per_GPa": 3.1, "kinetic_energy_and_motion": "Ho 49%, Se 30%, F 20%"}, {"frequency_cm-1": 207, "symmetry": "Bu", "allowed_in": "neither Raman nor infrared", "gruneisen_parameter": 1.05, "slope_cm-1_per_GPa": 2.1, "kinetic_energy_and_motion": "F 93%"}, {"frequency_cm-1": 226, "symmetry": "E2g", "allowed_in": "Raman", "gruneisen_parameter": 0.96, "slope_cm-1_per_GPa": 2.1, "kinetic_energy_and_motion": "F 84%"}, {"frequency_cm-1": 227, "symmetry": "Au", "allowed_in": "infrared", "gruneisen_parameter": 2.24, "slope_cm-1_per_GPa": 5.0, "kinetic_energy_and_motion": "F 86%; stretches Ho–F"}, {"frequency_cm-1": 232, "symmetry": "E1g", "allowed_in": "Raman", "gruneisen_parameter": 2.24, "slope_cm-1_per_GPa": 5.1, "kinetic_energy_and_motion": "F 90%; stretches Ho–F"}, {"frequency_cm-1": 239, "symmetry": "E2u", "allowed_in": "neither Raman nor infrared", "gruneisen_parameter": 2.21, "slope_cm-1_per_GPa": 5.2, "kinetic_energy_and_motion": "F 94%; stretches Ho–F"}, {"frequency_cm-1": 243, "symmetry": "Bu", "allowed_in": "neither Raman nor infrared", "gruneisen_parameter": 2.65, "slope_cm-1_per_GPa": 6.3, "kinetic_energy_and_motion": "F 83%; stretches Ho–F"}, {"frequency_cm-1": 244, "symmetry": "Ag", "allowed_in": "Raman", "gruneisen_parameter": 3.27, "slope_cm-1_per_GPa": 7.8, "kinetic_energy_and_motion": "F 89%; stretches Ho–F"}, {"frequency_cm-1": 244, "symmetry": "Bg", "allowed_in": "neither Raman nor infrared", "gruneisen_parameter": 2.19, "slope_cm-1_per_GPa": 5.3, "kinetic_energy_and_motion": "F 98%; stretches Ho–F"}, {"frequency_cm-1": 247, "symmetry": "E1u", "allowed_in": "infrared", "gruneisen_parameter": 2.65, "slope_cm-1_per_GPa": 6.4, "kinetic_energy_and_motion": "F 81%; stretches Ho–F"}, {"frequency_cm-1": 268, "symmetry": "E1u", "allowed_in": "infrared", "gruneisen_parameter": 1.3, "slope_cm-1_per_GPa": 3.4, "kinetic_energy_and_motion": "F 87%; stretches Ho–F"}, {"frequency_cm-1": 274, "symmetry": "E2g", "allowed_in": "Raman", "gruneisen_parameter": 1.71, "slope_cm-1_per_GPa": 4.6, "kinetic_energy_and_motion": "F 78%; stretches Ho–F"}, {"frequency_cm-1": 314, "symmetry": "Ag", "allowed_in": "Raman", "gruneisen_parameter": 0.99, "slope_cm-1_per_GPa": 3.0, "kinetic_energy_and_motion": "F 89%"}, {"frequency_cm-1": 314, "symmetry": "Bu", "allowed_in": "neither Raman nor infrared", "gruneisen_parameter": 1.51, "slope_cm-1_per_GPa": 4.6, "kinetic_energy_and_motion": "F 79%; stretches Ho–F"}, {"frequency_cm-1": 324, "symmetry": "E1u", "allowed_in": "infrared", "gruneisen_parameter": 1.71, "slope_cm-1_per_GPa": 5.4, "kinetic_energy_and_motion": "F 93%; stretches Ho–F"}, {"frequency_cm-1": 335, "symmetry": "Ag", "allowed_in": "Raman", "gruneisen_parameter": 1.78, "slope_cm-1_per_GPa": 5.8, "kinetic_energy_and_motion": "F 98%; stretches Ho–F"}, {"frequency_cm-1": 339, "symmetry": "E2g", "allowed_in": "Raman", "gruneisen_parameter": 1.78, "slope_cm-1_per_GPa": 5.9, "kinetic_energy_and_motion": "F 88%; stretches Ho–F"}, {"frequency_cm-1": 346, "symmetry": "Au", "allowed_in": "infrared", "gruneisen_parameter": 0.93, "slope_cm-1_per_GPa": 3.2, "kinetic_energy_and_motion": "F 77%, O 20%; stretches Ho–F"}, {"frequency_cm-1": 352, "symmetry": "E2u", "allowed_in": "neither Raman nor infrared", "gruneisen_parameter": 1.03, "slope_cm-1_per_GPa": 3.5, "kinetic_energy_and_motion": "F 80%, O 17%; stretches Ho–F"}, {"frequency_cm-1": 356, "symmetry": "E1g", "allowed_in": "Raman", "gruneisen_parameter": 0.93, "slope_cm-1_per_GPa": 3.3, "kinetic_energy_and_motion": "F 91%; stretches Ho–F"}, {"frequency_cm-1": 360, "symmetry": "Ag", "allowed_in": "Raman", "gruneisen_parameter": 1.18, "slope_cm-1_per_GPa": 4.2, "kinetic_energy_and_motion": "F 84%; stretches Ho–F"}, {"frequency_cm-1": 361, "symmetry": "Bg", "allowed_in": "neither Raman nor infrared", "gruneisen_parameter": 1.04, "slope_cm-1_per_GPa": 3.7, "kinetic_energy_and_motion": "F 93%; stretches Ho–F"}, {"frequency_cm-1": 378, "symmetry": "E1u", "allowed_in": "infrared", "gruneisen_parameter": 1.34, "slope_cm-1_per_GPa": 5.0, "kinetic_energy_and_motion": "F 92%; stretches Ho–F"}, {"frequency_cm-1": 397, "symmetry": "E2g", "allowed_in": "Raman", "gruneisen_parameter": 1.34, "slope_cm-1_per_GPa": 5.2, "kinetic_energy_and_motion": "F 79%, O 20%; stretches Ho–F"}, {"frequency_cm-1": 407, "symmetry": "Bu", "allowed_in": "neither Raman nor infrared", "gruneisen_parameter": 1.41, "slope_cm-1_per_GPa": 5.6, "kinetic_energy_and_motion": "F 92%; stretches Ho–F"}, {"frequency_cm-1": 426, "symmetry": "E2u", "allowed_in": "neither Raman nor infrared", "gruneisen_parameter": 0.8, "slope_cm-1_per_GPa": 3.4, "kinetic_energy_and_motion": "O 77%, F 21%; stretches Ho–O"}, {"frequency_cm-1": 428, "symmetry": "Au", "allowed_in": "infrared", "gruneisen_parameter": 0.8, "slope_cm-1_per_GPa": 3.4, "kinetic_energy_and_motion": "O 75%, F 23%; stretches Ho–O"}, {"frequency_cm-1": 428, "symmetry": "Ag", "allowed_in": "Raman", "gruneisen_parameter": 0.95, "slope_cm-1_per_GPa": 4.0, "kinetic_energy_and_motion": "O 88%; stretches Ho–O"}, {"frequency_cm-1": 437, "symmetry": "E2g", "allowed_in": "Raman", "gruneisen_parameter": 0.93, "slope_cm-1_per_GPa": 4.0, "kinetic_energy_and_motion": "O 77%, F 21%; stretches Ho–O"}, {"frequency_cm-1": 458, "symmetry": "E1u", "allowed_in": "infrared", "gruneisen_parameter": 0.94, "slope_cm-1_per_GPa": 4.2, "kinetic_energy_and_motion": "O 85%; stretches Ho–O"}, {"frequency_cm-1": 458, "symmetry": "Bu", "allowed_in": "neither Raman nor infrared", "gruneisen_parameter": 1.14, "slope_cm-1_per_GPa": 5.1, "kinetic_energy_and_motion": "O 77%, F 20%; stretches Ho–O"}, {"frequency_cm-1": 465, "symmetry": "E1g", "allowed_in": "Raman", "gruneisen_parameter": 0.67, "slope_cm-1_per_GPa": 3.1, "kinetic_energy_and_motion": "O 91%; stretches Ho–O"}, {"frequency_cm-1": 467, "symmetry": "Bg", "allowed_in": "neither Raman nor infrared", "gruneisen_parameter": 0.68, "slope_cm-1_per_GPa": 3.1, "kinetic_energy_and_motion": "O 92%; stretches Ho–O"}, {"frequency_cm-1": 497, "symmetry": "E1u", "allowed_in": "infrared", "gruneisen_parameter": 0.84, "slope_cm-1_per_GPa": 4.1, "kinetic_energy_and_motion": "O 88%; stretches Ho–O"}, {"frequency_cm-1": 513, "symmetry": "E2g", "allowed_in": "Raman", "gruneisen_parameter": 0.95, "slope_cm-1_per_GPa": 4.8, "kinetic_energy_and_motion": "O 95%; stretches Ho–O"}, {"frequency_cm-1": 517, "symmetry": "Ag", "allowed_in": "Raman", "gruneisen_parameter": 0.94, "slope_cm-1_per_GPa": 4.8, "kinetic_energy_and_motion": "O 96%; stretches Ho–O"}, {"frequency_cm-1": 555, "symmetry": "Bu", "allowed_in": "neither Raman nor infrared", "gruneisen_parameter": 0.71, "slope_cm-1_per_GPa": 3.9, "kinetic_energy_and_motion": "O 85%; stretches Ho–O"}], "bulk_modulus_GPa": 102, "percent_change_of_axes_for_1_percent_of_volume": {"a": 0.38, "c": 0.23}}, "structure": {"cell": {"a": 13.227, "c": 3.692}, "sites": [["Ho", "6h", 0.0553, 0.2886, 0.25], ["Ho", "6h", 0.1165, 0.6028, 0.25], ["O", "6h", 0.4265, 0.0143, 0.25], ["Se", "6h", 0.4872, 0.2809, 0.25], ["F", "6h", 0.0662, 0.752, 0.25], ["F", "6h", 0.207, 0.1057, 0.25]], "relaxed_in": "r²SCAN", "starting_structure": "a calculated one from the Materials Project"}, "ground_state": {"method": "r²SCAN", "program": "our DFT code", "energy_above_hull_meV_per_atom": 0, "magnetic_order_without_4f_moments": "none"}, "notes_on_the_results": {"notes": ["A separate calculation of its harmonic spectrum, by frozen waves, found no imaginary mode at its own wavevectors."]}, "run_times": {"this_property": ["Our DFT code, r²SCAN relaxation in a fixed cell, 5 runs (36 atoms, 90 k-points): from 56 s (3 steps) to 2.0 min (5 steps) on 16 vCPUs (Intel Xeon), summing to 8.0 min.", "Our DFT code, r²SCAN DFPT Γ-point phonons with their ground state, 3 runs (36 atoms, 24 k-points): 30 to 37 min each on 16 vCPUs (Intel Xeon), summing to 99 min.", "Together these used 28 vCPU-hours."]}}